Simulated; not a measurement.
{"molecule": "Zr(NMe2)4", "what": "The cross section and rate for the ionisation of tetrakis(dimethylamido)zirconium (TDMAZ) by electrons, with its polarisability, in the gas", "formula": "C8H24N4Zr", "ligands": {"NMe2": "dimethylamido"}, "about": "Each species is calculated as one molecule in vacuum, in its lowest form found. Molecules are chosen to fill series, and some have never been made.", "series": ["The ions of M(NMe2)4, in the gas", "The ions of Zr(NMe2)3X, in the gas", "The ions of ZrX4, in the gas", "The ions of Zr(vinyl)₄₋ₙ(NMe2)ₙ, in the gas", "The ions of Zr(SiH3)₄₋ₙ(NMe2)ₙ, in the gas", "The ions of ZrF₄₋ₙ(NMe2)ₙ, in the gas", "The ions of ZrCl₄₋ₙ(NMe2)ₙ, in the gas", "The ions of Zr(NCO)₄₋ₙ(NMe2)ₙ, in the gas", "The ions of Zr(NH2)₄₋ₙ(NMe2)ₙ, in the gas", "The ions of Zr(NHMe)₄₋ₙ(NMe2)ₙ, in the gas", "The ions of Zr(NMe2)ₙ, in the gas", "The ions of Zr(NMe2)₄₋ₙ(OH)ₙ, in the gas", "The ions of Zr(NMe2)₄₋ₙ(SMe)ₙ, in the gas"], "method": {"structure": "The lowest form found of the neutral, a singlet, from starts that the learned potential OrbMol-v2 proposed. It was relaxed in ωB97X-D3(BJ), in PySCF.", "cross_section": "The binary-encounter-Bethe (BEB) model of Kim and Rudd (Phys. Rev. A 50, 3954), a formula with no fitted constant, on the binding and kinetic energies of Hartree–Fock orbitals from PySCF 2.15.1. Those are in def2-TZVP. The level with the largest share (100%) of the orbital that ωB97X-D3(BJ)'s ion lacks is moved to ωB97M-V's vertical ionisation energy, as is any that lies above that, and the others keep Hartree–Fock's energies, which are often too deep. The rates depend strongly on those levels, so they're rougher than the peak. It's the total over all the ions that a collision gives, but leaves out excitation followed by autoionisation. Orbitals of like energies are listed together. Atoms beyond Ne have that basis uncontracted, and SBKJC core potentials, after Huo and Kim (Chem. Phys. Lett. 319, 576). Ionisation from those cores is left out.", "on_G₀W₀'s_levels": "The same sum, on ωB97X-D3(BJ)'s orbitals in that basis, with their binding energies from PySCF's G₀W₀ (density-fitted, by analytic continuation), and with no level moved. Each estimates a band of the photoelectron spectrum, without spin–orbit coupling, though beyond about 20 eV a real band often breaks up into satellites. Levels that DFT puts deeper than 40 eV only keep DFT's energies, and are marked so. A level's make-up is Löwdin's, in the free atoms' orbitals.", "dipole_and_polarisability": "ωB97M-V without its VV10 term, in PySCF, with all electrons in x2c-TZVPPall and diffuse functions. The polarisability is the electronic part alone, from the dipole in small static fields."}, "checks_against_measurements": ["On 1 measured peak cross section of a transition metal's compound, BEB on Hartree–Fock's levels is off by 0.30 Å² (2.0%), but that is too few to judge. BEB on G₀W₀'s levels is off by 9.7%.", "The rates, and the cross sections away from the peak, aren't checked.", "On 23 measured first photoelectron bands of transition metals' compounds (mostly closed shells), G₀W₀ is off by a mean of 0.25 eV (2.6%) and at most 0.7 eV, which passes the limit of 5% that was set beforehand. Their deeper levels aren't checked.", "On 16 measured polarisabilities (of hydrides, halides, three metallocenes and OsO4), ωB97M-V is off by a mean of 0.31 Å³ (3.6%), which passes the limit of 6% that was set beforehand, as do its trends. It had no case like this one, so this counts as unchecked."], "vertical_ionisation_energy_eV": {"ωB97M-V": 7.52, "PBE0-D3(BJ)": 7.03, "r²SCAN-D4": 6.68, "B2GP-PLYP-D3(BJ)": 7.3}, "Hartree–Fock_orbitals_[binding_eV,kinetic_eV,electrons]": [[8.8, 40.8, 4, "moved to the ionisation energy"], [9.4, 38.8, 4], [12.0, 42.0, 6], [12.3, 41.0, 2], [13.7, 33.6, 8], [14.4, 27.3, 8], [16.0, 33.5, 8], [16.6, 27.4, 14], [17.1, 27.3, 2], [22.1, 39.8, 8], [25.6, 36.7, 8], [31.5, 47.0, 8], [40.9, 40.2, 6], [68.0, 27.7, 2], [305.9, 436.0, 16], [422.1, 601.9, 8]], "BEB_cross_section_Å²": {"8 eV": 0.205, "10 eV": 1.28, "12 eV": 2.66, "15 eV": 5.66, "20 eV": 13.0, "30 eV": 24.2, "50 eV": 33.7, "70 eV": 35.9, "100 eV": 35.1, "200 eV": 27.9, "500 eV": 16.4, "1000 eV": 9.97}, "its_peak": {"eV": 76, "Å²": 35.9}, "BEB_rate_coefficient_for_Maxwellian_electrons_m³_per_s": {"kT = 2 eV": {"value": 1.6e-15, "with_the_methods'_highest_and_lowest_ionisation_energies": [1.6e-15, 2.4e-15]}, "kT = 3 eV": {"value": 9.4e-15, "with_the_methods'_highest_and_lowest_ionisation_energies": [9.4e-15, 1.2e-14]}, "kT = 5 eV": {"value": 5.1e-14, "with_the_methods'_highest_and_lowest_ionisation_energies": [5.1e-14, 5.9e-14]}, "kT = 10 eV": {"value": 2.5e-13, "with_the_methods'_highest_and_lowest_ionisation_energies": [2.5e-13, 2.7e-13]}}, "on_G₀W₀'s_levels": {"G₀W₀_levels_[binding_eV,kinetic_eV,electrons,make-up]": [[7.7, 42.1, 4, "74% N 2p"], [8.3, 39.7, 4, "61% N 2p"], [10.7, 43.6, 6, "46% N 2p"], [11.0, 42.6, 2, "41% N 2p"], [12.8, 34.0, 8, "52% C 2p, 33% H 1s"], [13.6, 27.9, 8, "59% C 2p, 38% H 1s"], [14.7, 34.2, 8, "49% C 2p, 27% N 2p"], [15.1, 28.4, 10, "51% C 2p, 25% H 1s"], [15.3, 26.5, 4, "50% C 2p, 24% H 1s"], [15.7, 27.2, 2, "48% C 2p, 23% H 1s"], [19.5, 40.9, 8, "32% H 1s, 23% C 2p"], [22.5, 37.9, 8, "48% C 2s, 32% H 1s"], [26.7, 47.6, 8, "40% N 2s, 28% C 2s"], [35.5, 40.1, 6, "94% Zr 4p"], [59.6, 27.7, 2, "95% Zr 4s", "DFT's"], [279.9, 435.5, 16, "99% C 1s", "DFT's"], [391.1, 601.4, 8, "100% N 1s", "DFT's"]], "BEB_cross_section_Å²": {"8 eV": 0.106, "10 eV": 1.57, "12 eV": 3.49, "15 eV": 7.47, "20 eV": 16.5, "30 eV": 29.2, "50 eV": 39.2, "70 eV": 41.2, "100 eV": 39.9, "200 eV": 31.4, "500 eV": 18.3, "1000 eV": 11.1}, "its_peak": {"eV": 72, "Å²": 41.2}, "BEB_rate_coefficient_for_Maxwellian_electrons_m³_per_s": {"kT = 2 eV": 1.9e-15, "kT = 3 eV": 1.2e-14, "kT = 5 eV": 6.5e-14, "kT = 10 eV": 3e-13}, "agreement": "Its first level, at 7.73 eV, is 3% above ωB97M-V's vertical ionisation energy without its spin–orbit shift. Its peak is 15% above that on Hartree–Fock's levels, and its rate at kT = 3 eV is 27% above theirs."}, "in_ωB97M-V": {"dipole_moment_D": 0.01, "mean_polarisability_Å³": 27.8}, "atoms_in_ωB97X-D3(BJ)_Å": "Zr 0.000 0.000 0.000; C -2.952 0.778 -0.948; N -1.559 0.515 -1.224; C -1.236 0.549 -2.637; H -3.264 1.779 -1.307; H -3.619 0.035 -1.433; H -3.141 0.735 0.137; H -1.816 -0.194 -3.220; H -0.165 0.320 -2.795; H -1.424 1.546 -3.086; C 2.301 -1.985 -0.991; N 0.919 -1.696 -0.684; C 0.020 -2.793 -0.986; H 2.449 -2.215 -2.066; H 2.935 -1.118 -0.746; H 2.679 -2.855 -0.416; H -1.025 -2.513 -0.753; H 0.253 -3.700 -0.393; H 0.048 -3.077 -2.057; C 2.390 1.415 1.044; N 1.365 1.526 0.025; C 1.455 2.743 -0.749; H 2.263 0.480 1.622; H 2.354 2.252 1.771; H 3.410 1.394 0.611; H 0.651 2.777 -1.501; H 1.358 3.647 -0.114; H 2.423 2.822 -1.284; C -1.181 0.833 2.581; N -0.717 -0.351 1.885; C -0.777 -1.550 2.688; H -1.090 1.724 1.931; H -2.247 0.754 2.876; H -0.594 1.040 3.498; H -0.407 -2.414 2.113; H -0.158 -1.468 3.605; H -1.812 -1.779 3.014", "run_times": ["ωB97X-D3(BJ) relaxations of a neutral species, with its vibrations, and its single points in four functionals and with spin–orbit coupling, and its ions at that structure, its Hartree–Fock orbitals and its dipole in small fields, in PySCF (37 atoms): 4,041 s on 16 vCPUs (AMD EPYC).", "ωB97X-D3(BJ) single points of a neutral and its cation, with the neutral's Hartree–Fock orbitals and G0W0 levels, in PySCF (37 atoms): 624 s on 32 vCPUs (Intel Xeon)."]}